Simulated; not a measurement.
{"material": "amorphous SiO₂/largely crystalline HfO₂ with an oxide layer of 75% Dy and 25% Cs", "family": "dipole layers between amorphous silica and largely crystalline hafnia", "design": {"dopant": "Dy", "codopant": "Cs", "share": 25}, "added_cations_1e14_per_cm2": {"Cs": 1.81, "Dy": 5.44}, "method": "Learned potentials made this structure. NEP89 quenched the two films, and PET-MAD relaxed them, and then, with every mass set to 25 u, melted the middle of the stack at 5000 K, held it at 3200 K for 4.5 ps, cooled it to 1400 K in 9 ps and then to 100 K, and relaxed it. r²SCAN in our DFT code at 500 eV (PAW, Γ point, dipole correction) then relaxed it for up to 12 steps, towards 0.12 eV/Å. Atoms tagged 0 stayed where the potentials put them, and those tagged 2 moved as one body. The undoped stacks' and crystalline oxides' values were calculated beforehand in our DFT code, with the same PAW files. A threshold shift is the vacuum step of a blank, which is the same stack with a layer of HfO₂, less this stack's. The learned potential is poor for open 4f shells, so it melted Y in place of Dy, and only the DFT relaxation tells the two apart. There Dy is trivalent, with its 4f electrons held in the core, so their levels are left out of the gap.", "check_against_measurements": "This method missed its check: for six elements, differences between mean shifts were 0.32 V off, where 0.25 was allowed and predicting no change gives 0.44. That supports a large change's direction, and not its size. The other quantities are unchecked. No measured shift was compared for Cs. Measured with Dy alone, in other stacks: about −0.25 V from a 1 nm cap, of which an unknown share reached the interface (Van Elshocht et al., Journal of Vacuum Science and Technology B 27, 209, 2009).", "limits": "There is no silicon channel, gate metal or fixed charge, and the layer was put at the interface by hand. The potentials have no explicit long-range electrostatics. PET-MAD's energies favour large dipoles more than r²SCAN's do, so it probably exaggerates differences between layers. The slab's free faces can set its gap. The melt's height is fixed by an assumed volume for each oxide, which the added thickness mostly repeats.", "note": "This is one small glass. Its step scatters from glass to glass by 0.6 to 1.2 V, depending on the layer, so only the mean of many is a prediction. A state's shares are as our DFT code divides it among the atoms, and another division would give other shares.", "caution": "Some of these results are doubtful; see the notes after them.", "zero_of_the_shifts": "The blank only adds HfO₂ to HfO₂, which should shift nothing, yet its vacuum step lies 0.26 ± 0.05 V from that of the stack with no layer, for an unknown cause. So the zero of these shifts is unsure by about that much, and those from the blank were mostly more negative than the measured ones.", "threshold_shift_of_all_cells_V": {"mean": -0.76, "standard_error": 0.079, "cells": 125, "mean_from_the_stack_with_no_layer": -0.489}, "r2SCAN": {"vacuum_step_hafnia_less_silica_eV": -0.829, "slab_gap_eV": 4.192, "highest_filled_state_shares": {"Si": 0.0, "O": 0.94, "Hf": 0.04, "Dy": 0.02, "Cs": 0.01}, "lowest_empty_state_shares": {"Si": 0.01, "O": 0.5, "Hf": 0.34, "Dy": 0.13, "Cs": 0.01}, "threshold_shift_V": -1.254, "largest_force_left_eV_per_angstrom": 0.091, "dopants": {"Cs": {"effective_coordination_number": 7.09, "oxygen_bond_angstrom": 3.232, "share_of_its_oxygens_on_Si": 0.71, "share_of_its_oxygens_on_Hf": 0.53}, "Dy": {"effective_coordination_number": 5.58, "oxygen_bond_angstrom": 2.299, "share_of_its_oxygens_on_Si": 0.48, "share_of_its_oxygens_on_Hf": 0.69}}, "Si_O_Si_bridges": 39, "oxygens_on_one_Si": 18, "O_O_bonds": 0}, "structure_from_the_learned_potentials": {"cell_angstrom": [10.5, 10.5, 29.0], "elements": "Si Si Si O O Si O Si O O O O O Si O Si O Si O O O Si O O Si O O O O O Si Si Si O Si Si O Si O O O O Si O Si O O O O O Si Si O O O Si Si O O O Si O O Si O O O O O O O O Hf O O O Hf O O O O O O O O O O O Hf Hf O O O O Hf O Hf Hf Hf Hf Hf O O O O Hf O Hf O Hf Hf O O O O Hf O O Hf O Hf Hf Hf O O Hf Hf O Hf Hf O O O O Hf O O O O O O O O O O O O Dy Dy O O O Dy Cs O O O Dy O Dy Cs Dy", "tags": "100000100111101010100010000011111100110000011010001111111110111101101000122212212212222111111221112121211212122211211122211221112212212111221221111111111111111111", "positions_angstrom": [[3.357, 9.656, 15.412], [4.351, 6.326, 8.591], [2.448, 8.462, 7.742], [2.838, 4.144, 5.902], [7.627, 9.33, 5.044], [5.653, 1.527, 7.492], [5.11, 0.814, 8.833], [7.677, 0.293, 5.739], [6.146, 0.677, 6.172], [2.611, 6.77, 12.133], [8.052, 8.198, 14.286], [4.096, 6.241, 10.196], [6.209, 9.612, 12.996], [7.079, 5.138, 5.845], [8.3, 10.194, 19.156], [1.261, 4.443, 6.152], [10.374, 3.453, 9.841], [0.442, 7.311, 6.093], [4.814, 9.083, 10.303], [1.574, 8.473, 6.359], [0.241, 3.421, 5.351], [9.214, 2.897, 5.667], [7.906, 6.336, 9.721], [8.537, 1.519, 5.008], [8.112, 7.9, 5.675], [5.745, 7.101, 8.433], [7.882, 7.853, 7.296], [10.353, 6.924, 7.544], [6.429, 5.016, 11.639], [7.966, 8.173, 16.874], [0.138, 7.399, 9.088], [10.376, 1.884, 10.045], [10.106, 8.722, 11.625], [0.344, 6.006, 9.833], [7.291, 6.694, 8.285], [4.309, 4.074, 6.581], [9.707, 8.254, 10.109], [9.062, 1.172, 19.205], [3.362, 9.729, 8.09], [4.557, 2.524, 6.893], [8.149, 4.062, 5.283], [8.451, 0.153, 7.157], [8.473, 1.536, 8.025], [10.151, 7.504, 15.614], [4.116, 10.203, 9.46], [7.405, 5.312, 7.436], [10.374, 7.644, 12.783], [3.285, 7.091, 7.657], [7.002, 2.208, 8.095], [9.685, 7.836, 5.24], [7.552, 8.813, 12.831], [7.664, 6.003, 11.303], [8.801, 9.592, 12.118], [7.146, 7.464, 11.964], [1.457, 8.33, 9.01], [8.937, 8.603, 15.619], [1.511, 0.369, 10.73], [0.87, 0.815, 9.27], [1.023, 9.54, 11.511], [4.376, 4.826, 8.015], [3.134, 5.462, 11.306], [8.917, 5.412, 12.071], [2.241, 4.472, 10.323], [0.92, 4.584, 9.389], [0.984, 4.418, 7.772], [3.101, 0.451, 10.556], [7.075, 5.616, 14.848], [9.368, 2.627, 7.265], [0.604, 1.553, 11.5], [7.318, 6.586, 5.11], [1.026, 5.926, 5.514], [5.529, 4.662, 5.655], [3.728, 8.236, 18.563], [3.801, 6.342, 22.169], [6.288, 1.095, 23.928], [3.801, 9.841, 22.171], [6.139, 2.91, 19.585], [6.33, 6.342, 21.972], [1.083, 6.338, 21.992], [5.193, 4.588, 20.396], [6.287, 4.593, 23.926], [3.488, 1.088, 23.989], [5.322, 1.03, 20.2], [8.728, 8.089, 23.992], [1.042, 4.588, 23.949], [6.288, 8.098, 23.922], [9.057, 2.835, 22.177], [10.146, 6.511, 18.314], [6.354, 9.748, 19.838], [6.26, 6.172, 19.76], [5.055, 8.155, 20.301], [1.627, 4.188, 17.438], [7.989, 2.185, 19.786], [6.33, 9.849, 21.968], [2.339, 6.339, 23.572], [2.346, 7.975, 20.081], [1.113, 6.256, 19.844], [0.39, 5.537, 16.623], [10.175, 1.086, 22.472], [0.492, 0.351, 16.797], [7.58, 9.84, 23.556], [2.341, 6.664, 17.893], [1.084, 9.84, 21.991], [4.985, 6.623, 18.26], [4.826, 4.897, 16.39], [2.339, 2.837, 23.572], [6.968, 4.686, 18.606], [10.172, 4.586, 22.474], [0.024, 4.591, 20.319], [7.58, 6.339, 23.559], [2.339, 9.839, 23.573], [9.057, 9.838, 22.175], [10.312, 8.147, 20.359], [3.768, 2.939, 18.736], [6.332, 2.838, 21.969], [3.501, 4.902, 17.971], [9.308, 4.603, 15.996], [7.512, 7.8, 19.696], [7.58, 2.836, 23.558], [3.488, 8.089, 23.988], [4.919, 4.591, 22.453], [5.576, 4.877, 13.442], [9.104, 8.194, 18.624], [1.085, 2.833, 21.99], [3.803, 2.84, 22.173], [1.267, 9.651, 19.967], [4.092, 1.082, 17.879], [3.876, 8.401, 16.364], [4.918, 8.093, 22.45], [4.92, 1.091, 22.452], [1.98, 1.443, 17.515], [1.044, 8.09, 23.949], [8.726, 4.586, 23.99], [1.109, 5.636, 14.754], [10.173, 8.089, 22.474], [0.26, 9.464, 18.18], [2.951, 10.18, 19.03], [5.278, 9.72, 18.193], [1.044, 1.091, 23.949], [8.73, 1.086, 23.991], [5.954, 2.163, 17.687], [9.058, 6.338, 22.18], [3.486, 4.59, 23.987], [10.43, 0.993, 20.208], [3.861, 4.484, 12.372], [8.9, 1.372, 9.594], [2.579, 4.925, 19.854], [1.431, 3.043, 19.525], [1.67, 7.573, 13.988], [4.03, 0.533, 15.926], [4.846, 6.715, 13.965], [1.721, 9.745, 15.581], [6.86, 3.785, 16.297], [2.463, 2.81, 14.377], [9.432, 10.114, 15.648], [3.429, 9.165, 13.855], [9.701, 1.62, 17.799], [5.678, 6.986, 15.938], [6.011, 3.211, 14.356], [4.635, 8.194, 12.263], [6.456, 1.742, 11.604], [9.18, 5.928, 14.108]]}, "structure_after_r2SCAN": {"cell_angstrom": [10.5, 10.5, 29.0], "elements": "Si Si Si O O Si O Si O O O O O Si O Si O Si O O O Si O O Si O O O O O Si Si Si O Si Si O Si O O O O Si O Si O O O O O Si Si O O O Si Si O O O Si O O Si O O O O O O O O Hf O O O Hf O O O O O O O O O O O Hf Hf O O O O Hf O Hf Hf Hf Hf Hf O O O O Hf O Hf O Hf Hf O O O O Hf O O Hf O Hf Hf Hf O O Hf Hf O Hf Hf O O O O Hf O O O O O O O O O O O O Dy Dy O O O Dy Cs O O O Dy O Dy Cs Dy", "tags": "100000100111101010100010000011111100110000011010001111111110111101101000122212212212222111111221112121211212122211211122211221112212212111221221111111111111111111", "positions_angstrom": [[3.394, 9.55, 15.16], [4.351, 6.326, 8.591], [2.448, 8.462, 7.742], [2.838, 4.144, 5.902], [7.627, 9.33, 5.044], [5.653, 1.527, 7.492], [5.087, 0.841, 8.833], [7.677, 0.293, 5.739], [6.146, 0.677, 6.172], [2.563, 6.678, 12.067], [8.019, 8.073, 14.145], [4.095, 6.225, 10.195], [6.154, 9.474, 12.889], [7.079, 5.138, 5.845], [8.358, 10.11, 18.89], [1.261, 4.443, 6.152], [10.35, 3.45, 9.824], [0.442, 7.311, 6.093], [4.882, 9.069, 10.218], [1.574, 8.473, 6.359], [0.241, 3.421, 5.351], [9.214, 2.897, 5.667], [7.966, 6.288, 9.666], [8.537, 1.519, 5.008], [8.112, 7.9, 5.675], [5.745, 7.101, 8.433], [7.882, 7.853, 7.296], [10.353, 6.924, 7.544], [6.399, 4.939, 11.513], [7.994, 8.114, 16.671], [0.141, 7.395, 9.074], [10.394, 1.883, 10.017], [10.042, 8.711, 11.536], [0.359, 6.016, 9.84], [7.291, 6.694, 8.285], [4.309, 4.074, 6.581], [9.664, 8.285, 10.007], [9.113, 1.089, 18.918], [3.362, 9.729, 8.09], [4.557, 2.524, 6.893], [8.149, 4.062, 5.283], [8.451, 0.153, 7.157], [8.473, 1.536, 8.025], [10.176, 7.447, 15.421], [4.128, 10.195, 9.446], [7.405, 5.312, 7.436], [10.306, 7.581, 12.634], [3.285, 7.091, 7.657], [7.002, 2.208, 8.095], [9.685, 7.836, 5.24], [7.512, 8.713, 12.714], [7.667, 5.887, 11.213], [8.738, 9.566, 12.042], [7.179, 7.361, 11.844], [1.47, 8.318, 9.016], [8.956, 8.537, 15.413], [1.504, 0.342, 10.693], [0.895, 0.826, 9.232], [0.961, 9.53, 11.462], [4.376, 4.826, 8.015], [3.114, 5.388, 11.259], [8.912, 5.236, 11.941], [2.238, 4.419, 10.26], [0.894, 4.584, 9.378], [0.984, 4.418, 7.772], [3.098, 0.39, 10.565], [7.129, 5.491, 14.662], [9.368, 2.627, 7.265], [0.627, 1.547, 11.468], [7.318, 6.586, 5.11], [1.026, 5.926, 5.514], [5.529, 4.662, 5.655], [3.782, 8.145, 18.292], [3.868, 6.252, 21.875], [6.355, 1.005, 23.634], [3.868, 9.751, 21.877], [6.185, 2.814, 19.314], [6.398, 6.252, 21.677], [1.15, 6.248, 21.698], [5.249, 4.505, 20.095], [6.354, 4.503, 23.632], [3.556, 0.998, 23.695], [5.379, 0.935, 19.915], [8.795, 7.999, 23.698], [1.11, 4.498, 23.654], [6.355, 8.008, 23.627], [9.124, 2.745, 21.883], [10.199, 6.418, 18.064], [6.414, 9.651, 19.547], [6.326, 6.085, 19.476], [5.118, 8.063, 20.008], [1.69, 4.072, 17.184], [8.04, 2.105, 19.495], [6.397, 9.758, 21.673], [2.407, 6.249, 23.278], [2.405, 7.897, 19.794], [1.192, 6.163, 19.564], [0.437, 5.412, 16.41], [10.242, 0.996, 22.178], [0.524, 0.275, 16.522], [7.648, 9.75, 23.262], [2.397, 6.552, 17.621], [1.152, 9.75, 21.697], [5.036, 6.524, 17.984], [4.897, 4.785, 16.12], [2.406, 2.747, 23.277], [7.03, 4.606, 18.319], [10.239, 4.496, 22.18], [0.097, 4.5, 20.021], [7.648, 6.249, 23.264], [2.407, 9.749, 23.278], [9.124, 9.747, 21.881], [10.388, 8.067, 20.08], [3.827, 2.842, 18.459], [6.399, 2.748, 21.675], [3.577, 4.797, 17.7], [9.344, 4.476, 15.799], [7.578, 7.71, 19.441], [7.647, 2.746, 23.264], [3.555, 7.999, 23.694], [4.986, 4.501, 22.158], [5.591, 4.75, 13.338], [9.176, 8.104, 18.381], [1.152, 2.743, 21.696], [3.87, 2.75, 21.879], [1.33, 9.576, 19.682], [4.154, 0.983, 17.595], [3.919, 8.303, 16.103], [4.985, 8.003, 22.156], [4.987, 1.001, 22.158], [2.029, 1.336, 17.232], [1.111, 8.0, 23.655], [8.794, 4.496, 23.696], [1.089, 5.564, 14.537], [10.24, 7.999, 22.18], [0.314, 9.389, 17.904], [3.015, 10.093, 18.75], [5.34, 9.626, 17.906], [1.111, 1.0, 23.655], [8.797, 0.995, 23.696], [6.007, 2.062, 17.423], [9.125, 6.248, 21.886], [3.554, 4.5, 23.693], [10.48, 0.913, 19.914], [3.853, 4.388, 12.285], [8.923, 1.346, 9.581], [2.658, 4.83, 19.586], [1.517, 2.953, 19.265], [1.603, 7.561, 13.856], [4.08, 0.426, 15.64], [4.91, 6.621, 13.807], [1.754, 9.633, 15.333], [6.993, 3.656, 16.085], [2.387, 2.674, 14.127], [9.454, 10.046, 15.365], [3.417, 9.064, 13.608], [9.725, 1.531, 17.501], [5.771, 6.892, 15.744], [6.096, 3.069, 14.171], [4.622, 8.042, 12.106], [6.511, 1.599, 11.598], [9.214, 5.832, 13.939]]}, "notes_on_the_results": {"known_limit": "Where our DFT code holds a lanthanide's 4f shell in the core, it uses pslibrary's PAW files with an added f projector. That projector was set by agreement with VASP, so a repeat in VASP isn't wholly independent. "}, "run_times": ["melt and quench of 2 cells with the learned potential PET-MAD, 64 runs (162 atoms): 1,912 to 5,877 s each on 4 vCPUs (AMD EPYC, Intel Xeon).", "r²SCAN relaxation in our DFT code, 126 runs (162 atoms): 134 to 1,678 s each on 16 vCPUs (AMD EPYC, Intel Xeon).", "HSE06 single point in our DFT code, 4 runs (162 atoms): 499 to 772 s each on 16 vCPUs (AMD EPYC)."]}